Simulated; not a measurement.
{"formula": "HfTi3Bi", "space_group": "C2/m", "property": "plasma frequency and Fermi velocity", "method": {"name": "r²SCAN", "program": "The DFT code and BoltzTraP2 26.3.1", "known_error": "In our tests on 28 metals, its plasma frequencies missed the measured ones by 13% in the median and were mostly too high, most of all in the magnets Fe and FeSn, at 1.7 and 2.6 times the measured."}, "notes": ["BoltzTraP2 interpolated the bands from 761 irreducible k-points. The sums over the Fermi surface are at 300 K, without spin–orbit coupling, averaged over magnetic domains. The plasma frequency is Drude's, unscreened. All electrons are taken to have one mean free path λ, which isn't calculated. Correlations that make electrons heavier are left out.", "These are the figures of the magnetic order that is given, and can change much with that order."], "caution": "The crystal's structure or ground state is in some doubt; see the notes after the results.", "values": {"plasma_frequency_eV": 1.89, "rms_fermi_velocity_1e5_m_per_s": 2.39, "resistivity_times_mean_free_path_1e-16_ohm_m2": 35.6, "lowest_plasma_frequency_eV": 1.29, "highest_plasma_frequency_eV": 2.29, "resistivity_times_mean_free_path_along_best_axis_1e-16_ohm_m2": 23.7, "resistivity_times_mean_free_path_along_worst_axis_1e-16_ohm_m2": 68.3}, "structure": {"cell": {"a": 15.682, "b": 3.688, "c": 7.087, "beta": 99.5}, "sites": [["Hf", "4i", 0.102, 0, 0.044], ["Ti", "4i", 0.0896, 0, 0.5125], ["Ti", "4i", 0.3054, 0, 0.6372], ["Ti", "4i", 0.4898, 0, 0.7501], ["Bi", "4i", 0.3106, 0, 0.2169]], "relaxed_in": "r²SCAN", "starting_structure": "a calculated one from the Alexandria database"}, "ground_state": {"method": "r²SCAN", "program": "dft", "energy_above_hull_meV_per_atom": 6, "magnetic_order": "antiferromagnetic"}, "notes_on_the_results": {"notes": ["The plasma frequency is 2.29 eV at 4° from c, 1.93 along b and 1.29 at 4° from the normal to the bc plane, with a root mean square of 1.89. On their own k-mesh, these sums have 0.48 states per eV and atom at the Fermi level.", "The resistivity times λ is 23.7 × 10⁻¹⁶ Ω m² at 3° from c, 36.2 along b and 68.3 at 3° from the normal to the bc plane, with a harmonic mean of 35.6.", "The remaining notes are on the crystal's structure and ground state.", "Only some starts reach its moments, and DFT often gives such a metal moments that the real one lacks, so this one's may not be real."]}, "run_times": {"this_property": ["r²SCAN single point with band energies, 6 runs (20 atoms, 245 k-points, spin-polarised): from 1.9 min (bands at 101 k-points) to 3.9 min (bands at 320 k-points) on 16 vCPUs (AMD EPYC), summing to 17 min.", "BoltzTraP2, band interpolation and Boltzmann transport, 3 runs (20 atoms, 22 bands): from 6 s (101 irreducible k-points) to 7 s (761 irreducible k-points) on 4 vCPUs (AMD EPYC), summing to 19 s.", "Together these used 4.6 vCPU-hours."]}}